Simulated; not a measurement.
{"formula": "SiSe2", "space_group": "P2_1/c", "property": "one free layer's structure and bands, and the energy to peel it off the crystal", "method": {"name": "r²SCAN+rVV10, with HSE06 for the gap that is marked so", "program": "dft", "known_error": "In our tests its exfoliation energies lay within the wide scatter of measurements for three crystals and 35% under the one measurement for a fourth, the gaps of 11 monolayers were on average a fifth narrower than tunnelling spectra give on a substrate (which itself narrows them), and the ionisation energies of three dichalcogenides were within 0.15 eV of the usual values on a substrate, so that with the narrow gaps their affinities came out 0.4 to 0.6 eV too large, while wide-gap BN's ionisation energy was 1.5 eV too small. Those tests were all without HSE06."}, "notes": ["X lies along the layer's a, and Y along its b.", "Here k is in the reciprocal vectors of the layer's cell.", "The layer's values leave out spin–orbit coupling.", "The shortest contact between the crystal's layers is Se–Se.", "The layer was relaxed with about 14 Å of vacuum between its images, keeping its symmetry, and wasn't tested for distortions or unstable vibrations. Its cell is converged to about 0.3% by its stress, with any steps made between relaxations in fixed cells.", "The space group and the ground state are the bulk crystal's, as are the sizes of the errors in the later notes, though their warnings about the method hold for the layer too.", "The remaining notes are on the crystal's structure and ground state.", "A crystal with this formula and space group has been made, but this one began from another, predicted structure, and needn't have the same arrangement of atoms.", "The gap in r²SCAN+rVV10 is typically 20 to 30% too narrow, by our tests."], "caution": "Some of these results are doubtful; see the notes after them.", "structure": {"free_layer": {"layer_group_in_its_standard_setting": "p2_1/b11", "cell": {"a": 6.226, "b": 8.031, "gamma": 90.0}, "columns": ["element", "x", "y", "height_Å"], "atoms": [["Si", 0.0842, 0.3638, -0.82], ["Si", 0.5842, 0.1362, -0.82], ["Si", 0.4158, 0.8638, 0.82], ["Si", 0.9158, 0.6362, 0.82], ["Se", 0.4231, 0.3658, -1.7], ["Se", 0.9231, 0.1342, -1.7], ["Se", 0.4454, 0.8846, -1.449], ["Se", 0.9454, 0.6154, -1.449], ["Se", 0.0546, 0.3846, 1.449], ["Se", 0.5546, 0.1154, 1.449], ["Se", 0.0769, 0.8658, 1.7], ["Se", 0.5769, 0.6342, 1.7]], "relaxed_in": "r²SCAN+rVV10"}, "bulk_crystal": {"cell": {"a": 6.453, "b": 8.231, "c": 6.161, "beta": 102.83}, "sites": [["Si", "4e", 0.1232, 0.1351, 0.1182], ["Se", "4e", 0.236, 0.6093, 0.509], ["Se", "4e", 0.2567, 0.1354, 0.4944]], "relaxed_in": "r²SCAN+rVV10", "starting_structure": "a guess, made by putting other elements into another crystal's structure, and relaxing or resizing it with learned potentials"}}, "values": {"exfoliation_energy_meV_per_Å2": 14.2, "exfoliation_energy_meV_per_atom": 60, "layer_band_gap_eV": 2.96, "layer_gap_is_direct": false, "layer_least_direct_gap_eV": 3.16, "layer_valence_top_at": "a point near k = (0.32, 0.46)", "layer_conduction_bottom_at": "a point 0.9 of the way from Γ to X", "layer_band_gap_hse06_eV": 3.54, "layer_ionisation_energy_eV": 6.15, "layer_electron_affinity_eV": 3.19, "layer_magnetic_order": "none", "layer_thickness_between_outermost_nuclei_Å": 3.4, "layer_strain_when_freed_percent": {"least": -2.4, "greatest": 1.1}, "layer_spacing_in_the_crystal_Å": 6.29, "shortest_contact_between_layers_Å": 3.84}, "ground_state": {"method": "r²SCAN+rVV10", "program": "dft", "energy_above_hull_meV_per_atom": 0, "magnetic_order": "none"}, "notes_on_the_results": {"notes": ["Where the edges lie is less sure than the gap, since other valleys may come close.", "In HSE06, by the DFT code, at the same positions and without spin–orbit coupling, the layer's gap is 3.54 eV, indirect by 0.21 eV. The crystal's gap in HSE06 is 3.11 eV."]}, "run_times": {"this_property": ["r²SCAN+rVV10 single point, 6 runs (12 atoms): from 11 s (60 k-points) to 17 s (12 k-points, cell with vacuum) on 4 vCPUs (AMD EPYC), summing to 87 s.", "r²SCAN+rVV10 single point, 3 runs (12 atoms, 60 k-points): 8 to 9 s each on 16 vCPUs (AMD EPYC), summing to 25 s.", "r²SCAN+rVV10 relaxation in a fixed cell, 5 runs (12 atoms, 12 k-points, cell with vacuum): from 8 s (4 steps) to 16 s (6 steps) on 16 vCPUs (AMD EPYC), summing to 54 s.", "r²SCAN+rVV10 single point with band energies, 6 runs (12 atoms, 12 k-points, cell with vacuum): from 10 s (bands at 27 k-points) to 26 s (bands at 90 k-points) on 16 vCPUs (AMD EPYC), summing to 1.9 min.", "HSE06 single point with band energies (12 atoms, 12 k-points, bands at 4 k-points, cell with vacuum): 25 s on 32 vCPUs (AMD EPYC).", "HSE06 single point with band energies (12 atoms, 45 k-points, bands at 4 k-points): 37 s on 16 vCPUs (AMD EPYC).", "Together these used 81 vCPU-minutes."]}}